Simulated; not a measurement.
{"formula": "Tl3ScNp2Te6", "space_group": "C2/m", "property": "refractive index and optical absorption", "method": {"name": "r²SCAN+rVV10 by independent particles, moved to HSE06's gap, without excitons, local fields, phonons or spin–orbit coupling", "program": "dft", "known_error": "We have no test on magnets, and in our tests on 54 other crystals with direct gaps over 1.2 eV, it missed the refractive index measured below the gap by 3% on average."}, "notes": ["Spin–orbit coupling, which is left out, splits a partly filled f shell, and may change the gap and this spectrum markedly.", "The onsets share the error of HSE06's gap. We have no test on such magnets, and in our tests on four magnetic dioxides of actinides HSE06 missed the measured gap by 0.3 eV on average.", "The remaining notes are on the crystal's structure and ground state.", "A partly filled 5f shell has several states in r²SCAN, and a calculation can end in one that is up to 0.1 eV per atom above the lowest, with another gap and another ranking of the magnetic orders.", "The ground state's moments on neptunium are the spins alone, without the orbital moments that spin–orbit coupling brings. The real moments on neptunium, and their order, may be quite different, or they may vanish.", "With moments on an open 5f shell, the gap in r²SCAN+rVV10 was typically one to two thirds of HSE06's in our tests, both without spin–orbit coupling, which may narrow them.", "With spin–orbit coupling a gap in r²SCAN+rVV10 is usually too narrow, so it needn't be nearer the real one than the gap without.", "r²SCAN+rVV10 can choose the wrong magnetic order, or give one to a crystal that really has none."], "caution": "The crystal's structure or ground state is in some doubt; see the notes after the results.", "structure": {"cell": {"a": 7.683, "b": 13.27, "c": 8.448, "beta": 107.6}, "sites": [["Tl", "2a", 0, 0, 0], ["Tl", "4g", 0, 0.3268, 0], ["Sc", "2d", 0, 0.5, 0.5], ["Np", "4h", 0, 0.1656, 0.5], ["Te", "4i", 0.2575, 0, 0.7196], ["Te", "8j", 0.2288, 0.3419, 0.7132]], "relaxed_in": "r²SCAN+rVV10", "starting_structure": "a calculated one from the Alexandria database"}, "values": {"refractive_index_at_long_wavelengths": 3.17, "electronic_permittivity": 10.1, "refractive_index_at_589_nm": 3.46, "refractive_index_at_589_nm_by_polarisation": {"along b": 3.19, "at 28° from a": 3.56, "at 11° from c": 3.66}, "birefringence_at_long_wavelengths": 0.109, "birefringence_at_589_nm": 0.462, "abbe_number": null, "onset_of_direct_absorption_at_1_per_μm_eV": 1.56, "onset_above_band_gap_eV": 0.51, "onset_of_direct_absorption_at_10_per_μm_eV": 1.76, "direct_absorption_at_589_nm_per_μm": 17, "efficiency_of_an_ideal_solar_cell_0.5_μm_thick_by_direct_absorption_percent": 18.8}, "ground_state": {"method": "r²SCAN+rVV10", "program": "dft", "energy_above_hull_meV_per_atom": 8, "magnetic_order": "antiferromagnetic"}, "notes_on_the_results": {"notes": ["Every transition is moved up by 0.28 eV, which makes the least direct gap 1.18 eV, as in HSE06. The band gap in HSE06 is 1.04 eV, and without phonons nothing is absorbed between the two.", "The transition across r²SCAN+rVV10's least direct gap is forbidden or nearly so: its Kane energy 2|p|²/m is under 0.01 eV. The first transition at that point whose mean Kane energy is 1 eV or more lies 1.24 eV higher.", "Direct absorption that is under 1 per μm, but can still matter in a thick piece, begins at the least direct gap of 1.18 eV.", "Some polarisation reaches 1 per μm at 1.53 eV, and at 1.67 eV all of them do, a spread of 0.14 eV. The first polarisation lies at 29° from b and the last at 5° from c, 74° apart.", "Up to 8 eV, the mean ε₂, smoothed by 0.1 eV, has peaks of 5.7 at 2.0 eV and 16 at 4.7 eV.", "Light of 589 nm lies above the direct gap, so the index there is the real part of a complex one, which we haven't tested and which can change fast with the wavelength. The mean index doesn't rise from 656 nm to 486, where it is 3.74 and 3.69, so it has no Abbe number.", "Sunlight (AM1.5G) offers 46.0 mA/cm² above the band gap of 1.04 eV, of which a film 500 nm thick on a mirror, with no reflection at its front, absorbs 27.7 by direct transitions. With only the radiative loss of a perfect absorber with that gap, a film's efficiency would be 18.8%.", "In a magnet one shift for all transitions is crude, and those within an ion's own shell, which colour many such crystals, are missing. Its magnetic order, with its orbitals, has less symmetry than the given structure, and so adds to any difference between polarisations. Domains, or warmth, would average that part out. With Tl and Np, spin–orbit coupling could lower the edge by anything from almost nothing to about 1.2 eV, and no value from this spectrum is corrected for that. If p, d or f levels of Tl, Np and Te form a band edge, spin–orbit coupling mixes them, which can brighten a weak or forbidden transition, though not one that parity forbids, and can shrink the spread between polarisations. r²SCAN+rVV10 misplaces the f levels of Np, so the transitions from or to them are unreliable.", "The remaining notes are on the crystal's structure and ground state.", "In its magnetic order, a distortion strains the crystal by up to 0.2%, which is averaged out in the structure that is given.", "The ground state's band edges weren't searched for again with spin–orbit coupling, so its gap with that may be too wide."]}, "run_times": {"this_property": ["HSE06 single point with band energies, 2 runs (24 atoms, 12 k-points, bands at 7 k-points, spin-polarised): 2.1 to 2.5 h each on 32 vCPUs (Intel Xeon).", "PBEsol+U single point, 2 runs (24 atoms, 4 k-points, spin-polarised): 54 s to 20 min each on 4 vCPUs (Intel Xeon).", "PBEsol+U search for the lowest filling of the orbitals (24 atoms, 4 k-points, spin-polarised, light settings): 18 min on 4 vCPUs (Intel Xeon).", "r²SCAN+rVV10 single point with independent-particle optics, with its SCF unconverged, 3 runs (24 atoms, 64 k-points, spin-polarised): from 19 min to 28 min (both of those: 1 k-point for the optics, 98 empty bands) on 16 vCPUs (Intel Xeon), summing to 66 min.", "r²SCAN+rVV10 single point with independent-particle optics, 2 runs (24 atoms, 64 k-points, spin-polarised): 38 min (1 k-point for the optics, 98 empty bands) and 2.0 h (198 empty bands, k·p interpolation between the k-points) on 32 vCPUs (Intel Xeon).", "Together these used 248 vCPU-hours."]}}